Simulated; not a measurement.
{"formula": "CeTiO3Br", "space_group": "C2/m", "property": "magnetic ground state among collinear orders", "method": {"name": "r²SCAN+U (U = 1 eV on Ce and 1.4 eV on Ti)", "program": "dft", "known_error": "On oxides and halides of Ce and uranium we have tested it on only two measured magnets, which are too few to give its error."}, "notes": ["The moments are spins alone, and a site's is that within a sphere whose radius is about 0.4 of its atom's shortest bond.", "The electrons with a U may settle in several states, and this is the lowest that a search found in this cell. The moment on Ce is the spin alone, without the orbital moment, which opposes the spin and is usually larger.", "In our tests on UO₂, CeO₂ and CeF₃, the gap in r²SCAN+U was about 1 to 3 eV too narrow (against the measured gaps in Chen and Kaltsoyannis, J. Phys. Chem. C 126, 11426, 2022; Lukens et al., Chemical Science, 2023; and Itoh et al., Journal of Luminescence, 2009)."], "caution": "Some of these results are doubtful; see the notes after them.", "values": {"magnetic_order": "ferromagnetic", "kind_of_order_is_decided_in_this_method": false, "net_moment_μB_per_formula_unit": 1.0, "magnetisation_T": 0.11, "site_moments_μB": {"Ce": 0.92}, "list_of_orders": [{"order": "parallel spins", "energy_meV_per_magnetic_atom": 0}, {"order": "spins opposed in none of the Ce–Ce pairs at 4.02 Å, none at 5.32 Å, none at 5.41 Å and all at 6.25 Å", "energy_meV_per_magnetic_atom": 0.0}, {"order": "spins opposed in none of the Ce–Ce pairs at 4.02 Å, none at 5.32 Å, all at 5.41 Å and all at 6.25 Å", "energy_meV_per_magnetic_atom": 0.0}, {"order": "spins opposed in none of the Ce–Ce pairs at 4.02 Å, all at 5.32 Å, none at 5.41 Å and none at 6.25 Å", "energy_meV_per_magnetic_atom": 0.0}, {"order": "spins opposed in all of the Ce–Ce pairs at 4.02 Å, half at 5.32 Å, half at 5.41 Å and half at 6.25 Å", "energy_meV_per_magnetic_atom": 0.5}]}, "structure": {"cell": {"a": 9.847, "b": 4.016, "c": 10.891, "beta": 105.89}, "sites": [["Ce", "4i", 0.2222, 0, 0.2224], ["Ti", "4i", 0.3766, 0, 0.5579], ["O", "4i", 0.1695, 0, 0.4452], ["O", "4i", 0.344, 0, 0.7193], ["O", "4i", 0.4263, 0, 0.3884], ["Br", "4i", 0.1091, 0, 0.8997]], "relaxed_in": "r²SCAN+U (U = 1 eV on Ce and 1.4 eV on Ti)", "starting_structure": "a calculated one, made by putting other elements into a structure from the Materials Project or the Crystallography Open Database and relaxing it with the learned potential PET-OMat"}, "ground_state": {"method": "r²SCAN+U", "program": "dft", "energy_above_hull_meV_per_atom": 15}, "notes_on_the_results": {"notes": ["By their coarse meshes of k-points, the list's energies can be several meV off.", "The lowest orders that were compared lie within 1 meV per magnetic atom of each other, so in this method the crystal would order only below about 10 K, if at all, unless other pairs of spins couple more strongly.", "The magnetic order is undecided, since the lowest states are too close to rank with confidence. One of them has opposed spins and no net moment, and the values are for another.", "This is the lowest state found from 13 collinear starts. The list's distances and energies, per Ce, are from rougher runs with fewer k-points, on the structure relaxed from parallel spins. The list leaves out further states, from +0.1 up."]}}